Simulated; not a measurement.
{"property": "XPS core-level shifts at a defect", "host": "monoclinic HfO₂", "formula": "HfO2", "space_group": "P2_1/c", "defect": "Ba on a site of Hf next to a vacancy of O", "symbol": "Ba_Hf–v_O(0)", "charge": 0, "series": ["Core-level shifts of Ba in monoclinic HfO₂", "Core-level shifts of the host's atoms around a guest on a site of Hf next to a vacancy of O in monoclinic HfO₂"], "method": "Every value is calculated by DFT, and not measured, in the plane-wave PAW program VASP 6.6.1. The cell has 144 sites, on a lattice from r²SCAN in our DFT code, with one mean-value k-point, a cutoff of 410 eV and the PAW files Ba_sv, Hf_sv_GW and O. The start is the lowest state of this charge in an earlier search of many sites, shapes and spins, in r²SCAN and HSE06. Its relaxation is in the meta-GGA r²SCAN, as a closed shell. That state's bonds, charges and core levels are used to choose at most three atoms, within 5.5 Å of the defect. On that structure, r²SCAN, the screened hybrid HSE06 and the GGA PBEsol give each one's binding energy as the difference of two total energies (ΔSCF), without and with a whole core hole. Its electron leaves the cell, the valence electrons relax, and the atoms and the other core electrons are held. The hole has no spin, and there is no spin–orbit coupling. Such an energy holds a constant of the PAW file, so only its shift is given, from a reference in the same supercell. Our own code aligns each cell with the perfect one by its far atoms' core levels, and takes out the potential of a charged defect's images, as Kumagai and Oba's point charges (Phys. Rev. B 89, 195205) in the crystal's calculated static permittivity. Bader charges are from critic2, with the smooth valence density summed in the whole density's basins, so they can differ from all-electron ones. The warm-ups start from neutral atoms' density, which in a charged cell draws a harmless warning from VASP's mixer (BRMIX).", "definitions": "A positive shift is to a higher binding energy. It's that between two peaks of one sample, with one Fermi level, in the limit of few defects. A defect that moves the Fermi level also moves all the peaks together, which isn't counted. A charged defect's own potential is counted, with no screening by free carriers or by a nearby defect of the other sign. The initial-state part is from the Kohn–Sham core level in the ground state, and the screening part is the rest, which is negative where the electrons screen the hole better than at the reference. The final state is the one that an SCF with a closed shell reached, and there are no satellites, widths or intensities. Few atoms lie beside a dilute defect, so a shift doesn't show that its peak could be seen. A small v is a vacancy.", "lab_check": "This method missed its lab check, whose mark was a mean miss of 25%. On 36 shifts of a host's atom with one or two known bonds changed, r²SCAN's mean miss was 0.63 eV, or 56% of the measured shifts' mean size (59% in HSE06 and 52% in PBEsol). Of the 34 that were measured at 0.3 eV or more, it gave 33 the right sign and 1 almost no shift, but it gave the smaller shift of Si–H in silicon the wrong sign. All are lines of O, C, Si, Ge or As, so no metal's line was checked, and none was measured at a lone defect in a bulk crystal. They are of the same bond at a surface, at an interface or in a film, where its strain, screening and charge differ. Our shift was too large in 13 of the 14 where our defect was charged (mostly O–H), and too small in 15 of the 22 where it was neutral. On 6 shifts between two forms of a guest, mostly in heavily doped or implanted samples, r²SCAN's mean miss was 2.55 eV (89%), with every sign right. Most of that miss is from two shifts in SiO₂ between forms of opposite charge, which it made about 2.5 times too large.", "known_error": "In our tests in r²SCAN, a cell about twice as large moved 35 shifts at 16 charged defects by a mean 0.02 eV (1.5% of their mean size) and at most 0.08, and 12 shifts at 6 neutral ones by a mean 0.04 eV (6%) and at most 0.15, at a deep defect in silicon. A cutoff of 600 eV with harder PAW files for the light elements moved 20 shifts by a mean 0.01 eV (0.7%). Like atoms' core levels in the perfect cells differ by up to 0.04 eV, and mostly by under 0.01, so a shift of under 0.1 eV means little. Searching 61 defects again, with three times the random moves, found a lower state at 7 of their 183 stable charges (4%).", "notes": ["In our tests on a few gas molecules, this PAW file for Hf, with its frozen core, made Hf 4f shifts from the HfO₂ molecule's line about 0.3 eV (19%) larger than all-electron ΔSCF's in PySCF."], "lines": [{"line": "Ba 3d", "atom": "Ba1", "which": "the defect's own Ba", "neighbours_in_r²SCAN": "8 O at 2.38 to 3.24 Å", "Bader_charge_in_r²SCAN_e": 1.56, "against": "the line of Ba_Hf(-2) in the same crystal", "shift_eV": {"r²SCAN": 1.88, "HSE06": 1.91, "PBEsol": 1.76}, "agreement_between_methods": "The three methods agree on the sign. They span 0.15 eV, or 8% of their mean size.", "parts_in_r²SCAN_eV": {"initial_state": 1.94, "screening": -0.06}, "alignment_and_images_included_in_r²SCAN_eV": 0.33, "reference_sites_in_r²SCAN": [{"neighbours": "7 O at 2.36 to 2.61 Å", "Bader_charge_e": 1.56}]}, {"line": "O 1s", "atom": "O4", "which": "the O whose bonds the defect changes most, or one of several such, which is on or near a site of its own, 2.4 Å from the nearest part of the defect", "neighbours_in_r²SCAN": "2 Hf at 1.95 to 2.05 Å and 1 Ba at 2.38 Å", "Bader_charge_in_r²SCAN_e": -1.28, "against": "the line of O on the same kind of site in the perfect crystal", "shift_eV": {"r²SCAN": -0.76, "HSE06": -0.77, "PBEsol": -0.71}, "shift_from_the_mean_line_of_all_its_sites_eV": {"r²SCAN": -1.0, "HSE06": -1.03, "PBEsol": -0.94}, "agreement_between_methods": "The three methods agree on the sign. They span 0.06 eV, or 8% of their mean size.", "parts_in_r²SCAN_eV": {"initial_state": -0.74, "screening": -0.02}, "alignment_and_images_included_in_r²SCAN_eV": -0.05, "reference_sites_in_r²SCAN": [{"share": 0.5, "neighbours": "4 Hf at 2.14 to 2.25 Å", "Bader_charge_e": -1.35, "shift_from_the_mean_eV": 0.24}, {"is_this_atom's": true, "share": 0.5, "neighbours": "3 Hf at 2.04 to 2.14 Å", "Bader_charge_e": -1.29, "shift_from_the_mean_eV": -0.24}]}, {"line": "Hf 4f", "atom": "Hf3", "which": "the Hf whose bonds the defect changes most, or one of several such, which is on or near a site of its own, 2.3 Å from the nearest part of the defect", "neighbours_in_r²SCAN": "6 O at 2.01 to 2.15 Å", "Bader_charge_in_r²SCAN_e": 2.58, "against": "the line of Hf in the perfect crystal", "shift_eV": {"r²SCAN": 0.31, "HSE06": 0.34, "PBEsol": 0.29}, "agreement_between_methods": "The three methods agree on the sign. They span 0.05 eV, or 16% of their mean size.", "parts_in_r²SCAN_eV": {"initial_state": 0.31, "screening": 0.0}, "alignment_and_images_included_in_r²SCAN_eV": -0.05, "reference_sites_in_r²SCAN": [{"neighbours": "7 O at 2.04 to 2.25 Å", "Bader_charge_e": 2.65}]}], "structure_in_r²SCAN": {"shape": "One Ba lies 0.66 Å from a 7-fold site of Hf, with 8 O at 2.38 to 3.24 Å. A 3-fold site of O is empty, 1.43 Å from the Ba. The empty site of O is of kind 2 of 2, which has 3 Hf at 2.04 to 2.14 Å in the perfect crystal.", "largest_force_eV_per_Å": 0.03, "triplet_above_the_closed_shell_at_this_structure_and_k_point_eV": 4.58, "nearest_and_most_shifted_atoms": {"columns": "atom, x, y and z (Å from the defect's middle), Bader charge (e), and initial-state shift (eV; Ba 3d, Hf 4f and O 1s) from its own site in the perfect crystal, or for one of the defect's own atoms from its reference", "rows": ["Ba1 -0.593 0.352 -0.189 +1.56 +1.94", "O2 2.524 -0.787 0.959 -1.39 +0.62", "Hf3 1.908 -2.074 -0.628 +2.58 +0.31", "O4 0.030 2.564 -0.791 -1.28 -0.74", "Hf5 1.400 0.406 2.327 +2.56 -0.06", "O6 -1.975 -0.940 -1.682 -1.33 -0.44", "O7 0.923 -1.052 -2.201 -1.34 +0.42", "O8 -0.297 1.370 2.127 -1.28 -0.42", "O9 -2.345 -0.985 1.153 -1.33 -0.41", "O10 0.010 -2.795 -0.679 -1.32 +0.37", "O11 0.190 -1.233 2.698 -1.32 +0.10", "O12 -2.294 1.808 -1.815 -1.33 -0.54", "O13 2.325 1.843 0.922 -1.37 +0.16", "O14 -2.746 1.879 1.000 -1.33 -0.62", "O15 3.360 -0.777 -1.540 -1.36 +0.13", "O16 0.481 1.376 -3.381 -1.30 -0.01", "O17 2.864 -3.446 -1.744 -1.33 +0.62"]}, "references": {"Ba_Hf(-2)": "One Ba lies on a 7-fold site of Hf, with 7 O at 2.36 to 2.61 Å."}, "primitive_cell_Å": ["5.1136 0.0000 -0.0068", "0.0000 5.1816 0.0000", "-0.8647 0.0000 5.2237"], "supercell_matrix": [[-1, 2, -1], [1, 2, 1], [2, -1, -1]], "nearest_image_Å": 12.4}, "run_times": ["r²SCAN relaxation in VASP, with core levels and a triplet's single point, 2 runs (143 to 144 atoms): 1,350 to 2,510 s each on 16 vCPUs (AMD EPYC, Intel Xeon).", "r²SCAN relaxation of the perfect cell in VASP, with core levels and Bader charges (144 atoms): 341 s on 16 vCPUs (AMD EPYC).", "r²SCAN single point in VASP, and its Bader charges in critic2, 3 runs (143 to 144 atoms): 254 to 318 s each on 16 vCPUs (AMD EPYC, Intel Xeon).", "r²SCAN single points without a core hole and with each, in VASP, from a semilocal warm-up, 4 runs (143 to 144 atoms): 470 to 891 s each on 16 vCPUs (AMD EPYC, Intel Xeon).", "HSE06 single point without a core hole, in VASP, from a semilocal warm-up, 3 runs (143 to 144 atoms): 1,096 to 2,148 s each on 16 vCPUs (AMD EPYC, Intel Xeon).", "HSE06 single point with a core hole, in VASP, from a semilocal warm-up, 7 runs (143 to 144 atoms): 1,254 to 2,206 s each on 16 vCPUs (AMD EPYC, Intel Xeon).", "PBEsol single points without a core hole and with each, in VASP, from a semilocal warm-up, 4 runs (143 to 144 atoms): 282 to 910 s each on 16 vCPUs (AMD EPYC, Intel Xeon).", "PBEsol single point without a core hole, in VASP, from a semilocal warm-up (144 atoms): 222 s on 16 vCPUs (AMD EPYC)."]}